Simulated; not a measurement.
{"material": "amorphous Ge₂₁Sb₁₀Se₆₀Te₉", "nominal_atomic_percent": {"Ge": 21.0, "Sb": 10.0, "Se": 60.0, "Te": 9.0}, "how_its_cells_were_made": "A learned potential (a NEP) cooled 6 melts of about 100 atoms (starting temperature 1200 K) at 0.7 K/ps, under 0.3 GPa, and another, PET-MAD, annealed them. VASP, in r²SCAN+rVV10 without spin, then relaxed each glass's atoms and volume at 0 K. The melts were cooled under a load, which was chosen to bring six trial glasses near their measured densities. So fast a quench leaves more disorder than a real glass has, and the composition may really crystallise or unmix.", "cells": 6, "density": {"method": "The volume that VASP's r²SCAN+rVV10 gave after the learned potential's quench.", "known_error": "It was about 4% under the measured density in 32 chalcogenide glasses and films.", "g_per_cm3": 4.57}, "thermal_conductivity": {"method": "Calculated by the harmonic theory of Allen and Feldman, in r²SCAN+rVV10 without spin, by our plane-wave PAW DFT code. That relaxed each cell's atoms again at its volume, to 0.003 eV/Å, and found its force constants by perturbation theory, at 300 eV and Γ. They were interpolated to 4×4×4 wavevectors, with the long-ranged forces of the Born charges. Those forces are left out in cells 4 and 6, where the filled and empty levels at that k-point, which may be a defect's, lie within 0.5 eV, and the levels there are smeared by 0.05 eV. A mode's diffusivity sums its couplings to the others by the heat flux, and we gave that sum's delta function a Gaussian's standard deviation of 0.36 to 0.37 meV, which is four spacings of the lower half of the modes. The modes have Bose–Einstein statistics, and the structure is frozen at every temperature. Anharmonicity, the long free paths of sound waves, any electrons' heat and a film's interfaces are left out.", "known_error": "It usually reads low, and it failed its check on changes. For about 35 chalcogenide glasses and films at room temperature, it gave a median of about 0.75 of the measured value, and 0.6 to 1.15 for eight in ten. Most bulk selenides read about 0.7, as did Ge₂Sb₂Te₅, the best-measured film, while one laboratory's films and two Te-rich glasses mostly read high. It followed the changes among bulk Ge–Ga–Se glasses, but among like tellurides it did worse than assuming none. Other temperatures are unchecked, and many such glasses soften or crystallise below 600 K.", "numerical_tests": "In tests on about ten chalcogenide cells, another k-point moved the value at 300 K by up to 4%, and the recommended 500 eV by about 1% at most. Leaving out the Born charges' forces lowered it by 2 to 6%. VASP's force constants, with our own sum, gave 7% more in one cell. Twice the atoms moved GeSe₂'s by −1 ± 3%.", "at_300_k_w_per_m_k": 0.134, "its_standard_error_over_the_cells": 0.003, "by_cell_at_300_k_w_per_m_k": {"1": 0.122, "2": 0.143, "3": 0.133, "4": 0.143, "5": 0.13, "6": 0.136}, "thermal_diffusivity_at_300_k_mm2_per_s": 0.107, "by_temperature_w_per_m_k": {"100 K": 0.122, "150 K": 0.129, "200 K": 0.132, "250 K": 0.134, "300 K": 0.134, "400 K": 0.135, "500 K": 0.136, "600 K": 0.136}}, "minimum_thermal_conductivity": {"method": "Cahill and Pohl's formula, for comparison, with the speeds of sound from Voigt's averages of VASP's r²SCAN+rVV10 elastic constants. For those a learned potential proposed how the ions follow a strain.", "known_error": "It reads high. For about 35 chalcogenides, the value at 300 K was a median 1.3 times the measured one, and 1.1 to 2.1 for eight in ten. Such cells' Young's moduli average about 14% under the measured ones, so the speeds are probably a little low.", "longitudinal_and_transverse_speeds_km_per_s": [2.12, 1.13], "at_300_k_w_per_m_k": 0.24, "at_high_temperature_w_per_m_k": 0.25}, "thermodynamics": {"method": "Our harmonic sums over the same r²SCAN+rVV10 modes of our DFT code, at constant volume.", "known_error": "They weren't checked against measurements. They leave out anharmonicity, expansion, the glass transition and the configurational entropy.", "heat_capacity_j_per_g_k": {"100 K": 0.204, "150 K": 0.241, "200 K": 0.259, "250 K": 0.269, "300 K": 0.275, "400 K": 0.281, "500 K": 0.284, "600 K": 0.285}, "vibrational_entropy_at_300_k_j_per_k_and_mole_of_atoms": 42.1, "zero_point_energy_mev_per_atom": 25.9}, "vibrations": {"method": "Our sums over the same harmonic r²SCAN+rVV10 modes and Allen–Feldman diffusivities of our DFT code, with the cells pooled. A participation ratio is 1 where all atoms share a mode's energy equally.", "known_error": "They weren't checked against measurements. In four cells of various glasses, VASP's wavenumbers agreed within about 5 cm⁻¹ (root mean square). So small a cell describes the lowest band poorly, and overstates a localised mode's participation ratio.", "columns": ["per cent of the modes", "their mean diffusivity in mm²/s", "per cent of the conductivity at 300 K", "their mean participation ratio at Γ", "per cent of the infrared intensity at Γ, by the Born charges of cells 1, 2, 3 and 5"], "by_wavenumber_per_cm": {"0 to 20": [2.9, 0.435, 12.4, 0.38, 0.2], "20 to 40": [9.0, 0.272, 24.1, 0.46, 0.9], "40 to 60": [11.1, 0.197, 21.4, 0.44, 1.8], "60 to 80": [11.7, 0.143, 16.4, 0.43, 2.9], "80 to 100": [10.8, 0.105, 10.9, 0.4, 3.6], "100 to 120": [7.6, 0.066, 4.8, 0.33, 3.9], "120 to 140": [4.5, 0.036, 1.6, 0.23, 2.3], "140 to 160": [2.1, 0.016, 0.3, 0.1, 2.7], "160 to 180": [3.5, 0.017, 0.5, 0.09, 7.8], "180 to 200": [6.9, 0.03, 1.9, 0.16, 13.4], "200 to 220": [6.8, 0.021, 1.3, 0.13, 8.8], "220 to 240": [4.5, 0.011, 0.4, 0.08, 6.9], "240 to 260": [3.9, 0.027, 0.9, 0.1, 16.7], "260 to 280": [5.7, 0.032, 1.6, 0.12, 13.8], "280 to 300": [5.5, 0.022, 1.0, 0.11, 8.8], "300 to 320": [3.2, 0.015, 0.4, 0.09, 4.8], "320 to 340": [0.2, 0.004, 0.0, 0.04, 0.6], "340 to 360": [0.1, 0.002, 0.0, 0.02, 0.3]}}, "dielectric_response": {"method": "Perturbation theory in r²SCAN+rVV10 by our DFT code, on one shifted k-point, with the ions' part from the harmonic modes at Γ. One soft mode can dominate that part in a cell, so these are medians over cells 1, 2, 3 and 5.", "known_error": "These weren't checked against measurements, and defect levels in a quenched cell's gap can inflate them. In 99 chalcogenide cells the electronic constant was a median 6% above that of a method in VASP, and the static one 9%. In cell 2, the program warned that the k-points may be too few for this response.", "electronic_dielectric_constant": 7.7, "static_dielectric_constant": 12.2, "mean_born_charges_e": {"Ge": 2.45, "Sb": 2.67, "Se": -1.33, "Te": 0.38}}, "run_times": ["r²SCAN+rVV10 relaxation, perturbation theory with a field and Allen–Feldman sums in our DFT code, 4 runs (100 atoms): 999 to 1,522 s each on 16 vCPUs (AMD EPYC).", "r²SCAN+rVV10 relaxation, perturbation theory and Allen–Feldman sums in our DFT code, 2 runs (100 atoms): 976 to 1,086 s each on 16 vCPUs (AMD EPYC)."]}